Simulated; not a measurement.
{"formula": "V3WFe2", "space_group": "Cmmm", "property": "orbital make-up of the electronic states", "method": {"name": "r²SCAN, with Löwdin's projections of the states", "program": "our DFT code", "known_error": "In our tests on 61 crystals, our DFT code and VASP agreed within 0.05 eV on a centre and 1 point on a share nine times in ten, but another choice of orbitals often changes a share by 10 to 60% of itself, and typically moves a centre by 0.1 eV, or by 0.3 for an early metal's d and 0.7 for a metal's p."}, "notes": ["Our DFT code projects the states on free atoms' orbitals, made orthogonal by Löwdin's method, and our own script averages over energy, so counts and shares are approximate.", "A shell's centre is the mean energy of the middle 80% of its filled states, over all its element's atoms, and its marks are the means around their 10% and 90% points. Its count includes its share of the bonds, so a formally empty shell has one too.", "Energies are from the Fermi level, and states are counted down to −12 eV, or −17 for V 3d and W 5d. A shell may have gaps between its marks, so its centre is a mean and needn't be a level. Weight in a distant band can pull a mark far out, and the centre too.", "Densities of states are of both spins, and are converged to about 5%, except beside narrow peaks and in dips. Those at the Fermi level are averaged over about 0.1 eV, so beside a steep edge they take in its tail.", "The rest of the states lies in shells that aren't named, such as most elements' outer s, or in no orbital, as between the atoms. Most metals' empty p shells aren't projected on, so their neighbours' counts and shares take in part of that weight.", "These states are calculated without spin–orbit coupling, which would split W 5d.", "The remaining notes are on the crystal's structure and ground state.", "r²SCAN puts the magnetic metals Cr, Fe and Co too low in energy beside many of their compounds, so one that has been made can seem unstable, most of all where that element is among its competing phases.", "r²SCAN can give a metal moments that are too large, or that the real one lacks, and can choose the wrong order."], "values": {"filled_shells": {"V 3d": {"electrons_per_atom": 3.9, "centre_eV": -2.12, "lower_mark_eV": -4.1, "upper_mark_eV": -0.6}, "W 5d": {"electrons_per_atom": 5.2, "centre_eV": -2.54, "lower_mark_eV": -4.4, "upper_mark_eV": -1.0}, "Fe 3d": {"electrons_per_atom": 6.7, "centre_eV": -2.89, "lower_mark_eV": -4.3, "upper_mark_eV": -1.1}}, "states_at_the_fermi_level_per_eV_per_atom": 0.73, "mean_states_per_eV_per_atom_in_ranges_from_the_fermi_level": {"−1.5 to 0 eV": 0.99, "−0.3 to 0 eV": 0.61, "0 to 0.3 eV": 0.76, "0 to 1.5 eV": 1.13}, "shares_at_the_fermi_level_percent": {"V 3d": 60, "Fe 3d": 20, "W 5d": 6, "the rest": 15}, "states_at_the_fermi_level_per_eV_per_atom_of_its_element": {"V 3d": 0.88, "W 5d": 0.25, "Fe 3d": 0.43}}, "structure": {"cell": {"a": 4.234, "b": 12.687, "c": 5.931}, "sites": [["V", "4k", 0, 0, 0.2564], ["V", "8n", 0, 0.3346, 0.2554], ["W", "4i", 0, 0.1642, 0], ["Fe", "2b", 0.5, 0, 0], ["Fe", "2c", 0.5, 0, 0.5], ["Fe", "4j", 0, 0.1666, 0.5]], "relaxed_in": "r²SCAN", "starting_structure": "a guess, made by putting other elements into a known structure and scaling its cell"}, "ground_state": {"method": "r²SCAN", "program": "our DFT code", "energy_above_hull_meV_per_atom": 61, "magnetic_order": "ferrimagnetic"}, "notes_on_the_results": {"notes": ["Within 1.5 eV of the Fermi level the density of states, per eV and atom and averaged over about 0.1 eV, is highest (1.68) at +1.40 eV. Within 1.5 eV of the Fermi level it is lowest (0.55) at −0.45 eV."]}, "run_times": {"this_property": ["Our DFT code, r²SCAN single point with density of states (12 atoms, 486 k-points, 2,816-point k-mesh for the density of states, spin-polarised): 2.5 min on 16 vCPUs (Intel Xeon)."]}}